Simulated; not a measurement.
{"formula": "Ca3HfPd4", "space_group": "P4/mmm", "property": "plasma frequency and Fermi velocity", "method": {"name": "r²SCAN", "program": "The DFT code and BoltzTraP2 26.3.1", "known_error": "In our tests on 28 metals, its plasma frequencies missed the measured ones by 13% in the median and were mostly too high, most of all in the magnets Fe and FeSn, at 1.7 and 2.6 times the measured."}, "notes": ["BoltzTraP2 interpolated the bands from 330 irreducible k-points. The sums over the Fermi surface are at 300 K, without spin–orbit coupling. The plasma frequency is Drude's, unscreened. All electrons are taken to have one mean free path λ, which isn't calculated. Correlations that make electrons heavier are left out."], "values": {"plasma_frequency_eV": 4.11, "rms_fermi_velocity_1e5_m_per_s": 5.57, "resistivity_times_mean_free_path_1e-16_ohm_m2": 17.3, "lowest_plasma_frequency_eV": 2.98, "highest_plasma_frequency_eV": 4.58, "resistivity_times_mean_free_path_along_best_axis_1e-16_ohm_m2": 14.6, "resistivity_times_mean_free_path_along_worst_axis_1e-16_ohm_m2": 27.9}, "structure": {"cell": {"a": 3.404, "c": 14.339}, "sites": [["Ca", "1a", 0, 0, 0], ["Ca", "2g", 0, 0, 0.2522], ["Hf", "1b", 0, 0, 0.5], ["Pd", "2h", 0.5, 0.5, 0.1266], ["Pd", "2h", 0.5, 0.5, 0.3998]], "relaxed_in": "r²SCAN", "starting_structure": "a calculated one from the Alexandria database"}, "ground_state": {"method": "r²SCAN", "program": "dft", "energy_above_hull_meV_per_atom": 20, "magnetic_order": "none"}, "notes_on_the_results": {"notes": ["The plasma frequency is 4.58 eV in the ab plane and 2.98 along c, with a root mean square of 4.11. On their own k-mesh, these sums have 0.43 states per eV and atom at the Fermi level.", "The resistivity times λ is 14.6 × 10⁻¹⁶ Ω m² in the ab plane and 27.9 along c, with a harmonic mean of 17.3."]}, "run_times": {"this_property": ["r²SCAN single point with band energies, 2 runs (8 atoms, 256 k-points): 20 s (bands at 63 k-points) and 20 s (bands at 128 k-points) on 4 vCPUs (AMD EPYC).", "r²SCAN single point with band energies, 3 runs (8 atoms, 256 k-points): from 12 s (bands at 330 k-points) to 13 s (bands at 320 k-points) on 16 vCPUs (AMD EPYC), summing to 37 s.", "BoltzTraP2, band interpolation and Boltzmann transport, 3 runs (8 atoms, 6 bands): from 7 s (63 irreducible k-points) to 8 s (330 irreducible k-points) on 4 vCPUs (AMD EPYC), summing to 23 s.", "Together these used 14 vCPU-minutes."]}}